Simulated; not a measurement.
{"formula": "BaPdO3", "space_group": "P6_3mc", "property": "Seebeck coefficient against doping and temperature", "of": {"carriers": "electrons"}, "method": {"name": "Boltzmann equation at a constant relaxation time, on r²SCAN's bands with spin–orbit coupling", "program": "The DFT code and BoltzTraP2 26.3.1", "known_error": "In our only tests with gaps over 1 eV in r²SCAN, on three oxides and TiCoSb, whose gaps reach 2.2 eV, it fell short of all 14 measured coefficients, typically by a third."}, "notes": ["BoltzTraP2 interpolated the bands from 72 k-points that symmetry leaves distinct, and misses further points near the edges by about 6 meV.", "Each mass is that of one parabolic band with as many electrons and the same conductivity or Seebeck coefficient.", "The values without an axis are for grains of all orientations side by side.", "While one sign of carrier conducts, the coefficient depends on how the relaxation time changes with energy, and not on its length. The second set of values has scattering in proportion to the density of states, which in doped crystals missed measurements by more, nearly always falling short, and sometimes had the wrong sign.", "Doping only moves the Fermi level in the static crystal's bands, which is crude at 10²¹ per cm³. Phonon drag and polarons are left out, and whether the crystal can be so doped or so heated isn't calculated.", "The remaining notes are on the crystal's structure and ground state.", "In our tests on compounds of Rh, Ir, Pd, Pt or Au with oxygen or a halogen, the gap in r²SCAN was typically 30 to 50% narrower than HSE06's, which may itself be too wide."], "caution": "Some of these results are doubtful; see the notes after them.", "values": {"net_doping_per_cm3": [1e+18, 1e+19, 1e+20, 1e+21], "seebeck_coefficient_microvolt_per_K": {"300 K": [-739, -541, -344, -154], "600 K": [-814, -615, -417, -222], "900 K": [-853, -655, -457, -260]}, "seebeck_coefficient_with_scattering_by_density_of_states_microvolt_per_K": {"300 K": [-698, -500, -303, -120], "600 K": [-775, -576, -378, -184], "900 K": [-820, -622, -424, -227]}, "seebeck_coefficient_by_axis_microvolt_per_K": {"a": {"300 K": [-723, -525, -327, -135], "600 K": [-801, -603, -405, -212], "900 K": [-844, -646, -448, -251]}, "c": {"300 K": [-762, -564, -366, -176], "600 K": [-827, -628, -430, -232], "900 K": [-862, -664, -466, -268]}}, "conductivity_over_relaxation_time_1e18_per_ohm_m_s": {"300 K": [0.0085, 0.085, 0.84, 7.6], "600 K": [0.0062, 0.062, 0.61, 5.7], "900 K": [0.0047, 0.047, 0.47, 4.4]}, "conductivity_over_relaxation_time_by_axis_1e18_per_ohm_m_s": {"a": {"300 K": [0.0074, 0.074, 0.73, 6.1], "600 K": [0.0047, 0.047, 0.47, 4.3], "900 K": [0.0034, 0.034, 0.34, 3.2]}, "c": {"300 K": [0.011, 0.11, 1.1, 11], "600 K": [0.009, 0.09, 0.9, 8.7], "900 K": [0.0072, 0.072, 0.72, 6.9]}}, "undoped_seebeck_coefficient_microvolt_per_K": {"900 K": 161}, "undoped_seebeck_coefficient_with_scattering_by_density_of_states_microvolt_per_K": {"900 K": 409}, "undoped_seebeck_coefficient_by_axis_microvolt_per_K": {"a": {"900 K": -484}, "c": {"900 K": 444}}, "undoped_conductivity_over_relaxation_time_1e18_per_ohm_m_s": {"900 K": 0.00013}, "undoped_conductivity_over_relaxation_time_by_axis_1e18_per_ohm_m_s": {"a": {"900 K": 5.8e-05}, "c": {"900 K": 0.00027}}, "undoped_carriers_of_each_sign_per_cm3": {"900 K": 1.2e+16}, "fermi_level_above_the_conduction_band_bottom_eV": {"300 K": [-0.17, -0.11, -0.04, 0.03], "600 K": [-0.39, -0.27, -0.15, -0.02], "900 K": [-0.63, -0.45, -0.27, -0.08]}, "conductivity_mass_in_electron_masses": {"300 K": [3.3, 3.3, 3.4, 3.7], "600 K": [4.6, 4.6, 4.6, 4.9], "900 K": [6.0, 6.0, 6.0, 6.3]}, "seebeck_mass_in_electron_masses": {"300 K": [6.7, 6.7, 6.7, 6.3], "600 K": [6.0, 6.0, 6.0, 5.8], "900 K": [5.4, 5.4, 5.4, 5.3]}, "highest_power_factor_over_relaxation_time_1e10_W_per_m_K2_s": {"300 K": 18, "600 K": 28, "900 K": 30}, "doping_at_that_power_factor_per_cm3": {"300 K": 8e+20, "600 K": 1e+21, "900 K": 1e+21}, "seebeck_coefficient_at_that_power_factor_microvolt_per_K": {"300 K": -172, "600 K": -222, "900 K": -260}, "gap_of_these_bands_eV": 1.94}, "structure": {"cell": {"a": 5.72, "c": 5.326}, "sites": [["Ba", "2b", "1/3", "2/3", 0], ["Pd", "2a", 0, 0, 0.1528], ["O", "6c", 0.1525, 0.8475, 0.401]], "relaxed_in": "r²SCAN", "starting_structure": "a calculated one from the Open Quantum Materials Database"}, "ground_state": {"method": "r²SCAN", "program": "dft", "energy_above_hull_meV_per_atom": 16, "magnetic_order": "none"}, "notes_on_the_results": {"notes": ["The bands have a gap of 1.94 eV, against a gap of 1.94 eV without spin–orbit coupling.", "Within 0.3 eV of their bottom, the conduction bands have minima at L (3 valleys), at H (one valley, in one spin–orbit branch, 0.12 eV higher), at L (3 valleys, in one spin–orbit branch, 0.12 eV higher), at M (3 valleys, 0.13 eV higher) and further off at other points. Valleys with a barrier of under 15 meV between them count as one. Where the coupling parts the spins, a valley that is named for a point may lie beside it.", "The undoped values hang on the gap, and the coefficient above all on the assumption that electrons and holes have the same relaxation time. At 900 K they hold only for a perfect crystal, since a real one's defects can outnumber so few carriers. At 900 K the coefficient can be tens of μV/K off, since the sums count no state over 18 kT from the Fermi level. At 300 and 600 K the gap is too wide for the sums to give them.", "The highest power factor is sought among the dopings of 10¹⁷ to 10²¹ per cm³ that give the coefficient the carriers' own sign, and leave the Fermi level within 0.5 eV of the gap. At 600 and 900 K it is still rising at one of those limits.", "The remaining notes are on the crystal's structure and ground state.", "The crystal lies 16 meV per atom above another structure of this formula, one built by analogy with a form of BaMnO₃, in space group P6_3cm."]}, "run_times": {"this_property": ["r²SCAN+SOC single point with band energies, 2 runs (10 atoms, 80 k-points): 6 s (bands at 32 k-points) and 36 s (bands at 80 k-points) on 16 vCPUs.", "BoltzTraP2, band interpolation and Boltzmann transport (10 atoms, 24 bands, 72 irreducible k-points): 8 s on 4 vCPUs (Intel Xeon).", "BoltzTraP2, band interpolation and search for valleys (10 atoms, 24 bands, 72 irreducible k-points): 2 s on 4 vCPUs (Intel Xeon).", "Together these used 12 vCPU-minutes."]}}